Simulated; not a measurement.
{"property": "XPS core-level shifts at a defect", "host": "bixbyite Y₂O₃", "formula": "Y2O3", "space_group": "Ia-3", "defect": "Hf on a site of Y next to Si on a site of Y", "symbol": "Hf_Y–Si_Y(0)", "charge": 0, "series": ["Core-level shifts of Si in bixbyite Y₂O₃", "Core-level shifts of Hf in bixbyite Y₂O₃", "Core-level shifts of the host's atoms around a guest on a site of Y next to Si on a site of Y in bixbyite Y₂O₃"], "method": "Every value is calculated by DFT, and not measured, in the plane-wave PAW program VASP 6.6.1. The cell has 160 sites, on a lattice from r²SCAN in our DFT code, with one mean-value k-point, a cutoff of 410 eV and the PAW files Hf_sv_GW, O, Si_GW and Y_sv. The start is the lowest state of this charge in an earlier search of many sites, shapes and spins, in r²SCAN and HSE06. Its relaxation is in the meta-GGA r²SCAN, as a closed shell. That state's bonds, charges and core levels are used to choose at most three atoms, within 5.5 Å of the defect. On that structure, r²SCAN, the screened hybrid HSE06 and the GGA PBEsol give each one's binding energy as the difference of two total energies (ΔSCF), without and with a whole core hole. Its electron leaves the cell, the valence electrons relax, and the atoms and the other core electrons are held. The hole has no spin, and there is no spin–orbit coupling. Such an energy holds a constant of the PAW file, so only its shift is given, from a reference in the same supercell. Our own code aligns each cell with the perfect one by its far atoms' core levels, and takes out the potential of a charged defect's images, as Kumagai and Oba's point charges (Phys. Rev. B 89, 195205) in the crystal's calculated static permittivity. Bader charges are from critic2, with the smooth valence density summed in the whole density's basins, so they can differ from all-electron ones. The warm-ups start from neutral atoms' density, which in a charged cell draws a harmless warning from VASP's mixer (BRMIX).", "definitions": "A positive shift is to a higher binding energy. It's that between two peaks of one sample, with one Fermi level, in the limit of few defects. A defect that moves the Fermi level also moves all the peaks together, which isn't counted. A charged defect's own potential is counted, with no screening by free carriers or by a nearby defect of the other sign. The initial-state part is from the Kohn–Sham core level in the ground state, and the screening part is the rest, which is negative where the electrons screen the hole better than at the reference. The final state is the one that an SCF with a closed shell reached, and there are no satellites, widths or intensities. Few atoms lie beside a dilute defect, so a shift doesn't show that its peak could be seen. A small v is a vacancy.", "lab_check": "This method missed its lab check, whose mark was a mean miss of 25%. On 36 shifts of a host's atom with one or two known bonds changed, r²SCAN's mean miss was 0.63 eV, or 56% of the measured shifts' mean size (59% in HSE06 and 52% in PBEsol). Of the 34 that were measured at 0.3 eV or more, it gave 33 the right sign and 1 almost no shift, but it gave the smaller shift of Si–H in silicon the wrong sign. All are lines of O, C, Si, Ge or As, so no metal's line was checked, and none was measured at a lone defect in a bulk crystal. They are of the same bond at a surface, at an interface or in a film, where its strain, screening and charge differ. Our shift was too large in 13 of the 14 where our defect was charged (mostly O–H), and too small in 15 of the 22 where it was neutral. On 6 shifts between two forms of a guest, mostly in heavily doped or implanted samples, r²SCAN's mean miss was 2.55 eV (89%), with every sign right. Most of that miss is from two shifts in SiO₂ between forms of opposite charge, which it made about 2.5 times too large.", "known_error": "In our tests in r²SCAN, a cell about twice as large moved 35 shifts at 16 charged defects by a mean 0.02 eV (1.5% of their mean size) and at most 0.08, and 12 shifts at 6 neutral ones by a mean 0.04 eV (6%) and at most 0.15, at a deep defect in silicon. A cutoff of 600 eV with harder PAW files for the light elements moved 20 shifts by a mean 0.01 eV (0.7%). Like atoms' core levels in the perfect cells differ by up to 0.04 eV, and mostly by under 0.01, so a shift of under 0.1 eV means little. Searching 61 defects again, with three times the random moves, found a lower state at 7 of their 183 stable charges (4%).", "notes": ["In our tests on a few gas molecules, the frozen core of this PAW file for Si made Si 2p shifts about 10% larger than all-electron ΔSCF's in PySCF with bonds to F or Cl, and about 20% with bonds to O.", "In our tests on a few gas molecules, this PAW file for Hf, with its frozen core, made Hf 4f shifts from the HfO₂ molecule's line about 0.3 eV (19%) larger than all-electron ΔSCF's in PySCF."], "lines": [{"line": "Si 2p", "atom": "Si1", "which": "the defect's own Si", "neighbours_in_r²SCAN": "3 O at 1.70 to 1.71 Å and 3 Y at 2.91 to 3.02 Å", "Bader_charge_in_r²SCAN_e": 1.84, "against": "the line of Si_Y(+1) in the same crystal", "shift_eV": {"r²SCAN": -1.72, "HSE06": -1.67, "PBEsol": -1.47}, "agreement_between_methods": "The three methods agree on the sign. They span 0.25 eV, or 15% of their mean size.", "parts_in_r²SCAN_eV": {"initial_state": -1.21, "screening": -0.51}, "alignment_and_images_included_in_r²SCAN_eV": -0.2, "reference_sites_in_r²SCAN": [{"neighbours": "4 O at 1.69 Å", "Bader_charge_e": 3.16}]}, {"line": "Hf 4f", "atom": "Hf2", "which": "the defect's own Hf", "neighbours_in_r²SCAN": "6 O at 2.03 to 2.23 Å", "Bader_charge_in_r²SCAN_e": 2.6, "against": "the line of Hf_Y(+1) in the same crystal", "shift_eV": {"r²SCAN": -0.6, "HSE06": -0.63, "PBEsol": -0.57}, "agreement_between_methods": "The three methods agree on the sign. They span 0.06 eV, or 10% of their mean size.", "parts_in_r²SCAN_eV": {"initial_state": -0.61, "screening": 0.01}, "alignment_and_images_included_in_r²SCAN_eV": -0.24, "reference_sites_in_r²SCAN": [{"neighbours": "6 O at 2.09 to 2.19 Å", "Bader_charge_e": 2.6}]}, {"line": "O 1s", "atom": "O7", "which": "the O whose bonds the defect changes most, or one of several such, which is on or near a site of its own, 2.1 Å from the nearest part of the defect", "neighbours_in_r²SCAN": "1 Hf at 2.05 Å and 2 Y at 2.17 to 2.19 Å", "Bader_charge_in_r²SCAN_e": -1.38, "against": "the line of O in the perfect crystal", "shift_eV": {"r²SCAN": -0.34, "HSE06": -0.36, "PBEsol": -0.35}, "agreement_between_methods": "The three methods agree on the sign. They span 0.02 eV, or 6% of their mean size.", "parts_in_r²SCAN_eV": {"initial_state": -0.38, "screening": 0.04}, "alignment_and_images_included_in_r²SCAN_eV": 0.02, "reference_sites_in_r²SCAN": [{"neighbours": "4 Y at 2.25 to 2.33 Å", "Bader_charge_e": -1.47}]}], "structure_in_r²SCAN": {"shape": "One Si lies between the sites, with 3 O at 1.70 to 1.71 Å and 3 Y at 2.91 to 3.02 Å. One Hf lies on a 6-fold site of Y, with 6 O at 2.03 to 2.23 Å. A 6-fold site of Y is empty, 1.35 Å from the Si and 3.53 Å from the Hf. Those two atoms are 4.78 Å apart. The empty site of Y is of kind 2 of 2, which has 6 O at 2.25 to 2.33 Å in the perfect crystal. The site of Y that holds Hf is of kind 2 of 2, which has 6 O at 2.25 to 2.33 Å in the perfect crystal.", "largest_force_eV_per_Å": 0.03, "triplet_above_the_closed_shell_at_this_structure_and_k_point_eV": 2.75, "nearest_and_most_shifted_atoms": {"columns": "atom, x, y and z (Å from the defect's middle), Bader charge (e), and initial-state shift (eV; Hf 4f, O 1s, Si 2p and Y 3d) from its own site in the perfect crystal, or for one of the defect's own atoms from its reference", "rows": ["Si1 0.567 1.404 1.345 +1.84 -1.21", "Hf2 -0.488 -1.851 -1.998 +2.60 -0.61", "O3 0.959 1.857 -0.249 -1.59 +0.78", "O4 -1.078 1.807 1.542 -1.59 +0.75", "O5 1.182 -0.146 1.736 -1.59 +0.70", "O6 1.196 -1.069 -1.172 -1.39 -0.16", "O7 -1.823 -0.667 -0.982 -1.38 -0.38", "O8 -1.111 -3.222 -0.520 -1.43 +0.24", "O9 -1.134 -0.562 -3.582 -1.44 +0.23", "O10 1.073 -2.892 -3.160 -1.45 -0.04", "O11 -1.672 -3.275 -3.232 -1.45 +0.16", "O12 -1.597 -1.058 2.363 -1.42 -0.63", "Y13 2.575 3.434 0.790 +2.15 +0.00", "Y14 -0.313 3.423 3.310 +2.17 +0.08", "Y15 2.500 0.942 3.619 +2.16 +0.23", "O16 3.733 1.942 2.066 -1.46 -0.03", "Y17 2.428 -1.861 0.554 +2.22 +0.31", "Y18 0.258 3.416 -1.977 +2.21 +0.27"]}, "references": {"Hf_Y(+1)": "One Hf lies on a 6-fold site of Y, with 6 O at 2.09 to 2.19 Å. The site of Y that holds Hf is of kind 2 of 2, which has 6 O at 2.25 to 2.33 Å in the perfect crystal.", "Si_Y(+1)": "One Si lies 0.36 Å from a 6-fold site of Y, with 4 O at 1.69 Å. The site of Y that holds Si is of kind 2 of 2, which has 6 O at 2.25 to 2.33 Å in the perfect crystal."}, "primitive_cell_Å": ["5.3045 5.3045 5.3045", "5.3045 -5.3045 -5.3045", "-5.3045 5.3045 -5.3045"], "supercell_matrix": [[-1, 1, 0], [0, -1, 1], [1, 2, 1]], "nearest_image_Å": 15}, "run_times": ["r²SCAN relaxation in VASP, with core levels and a triplet's single point, 3 runs (160 atoms): 1,591 to 2,427 s each on 16 vCPUs (AMD EPYC, Intel Xeon).", "r²SCAN relaxation of the perfect cell in VASP, with core levels and Bader charges (160 atoms): 566 s on 16 vCPUs (AMD EPYC).", "r²SCAN single point in VASP, and its Bader charges in critic2, 4 runs (160 atoms): 401 to 779 s each on 16 vCPUs (AMD EPYC, Intel Xeon).", "r²SCAN single points without a core hole and with each, in VASP, from a semilocal warm-up, 4 runs (160 atoms): 598 to 1,912 s each on 16 vCPUs (AMD EPYC, Intel Xeon).", "HSE06 single point without a core hole, in VASP, from a semilocal warm-up, 4 runs (160 atoms): 2,971 to 4,170 s each on 16 vCPUs (AMD EPYC, Intel Xeon).", "HSE06 single point with a core hole, in VASP, from a semilocal warm-up, 6 runs (160 atoms): 2,669 to 4,084 s each on 16 vCPUs (AMD EPYC, Intel Xeon).", "PBEsol single points without a core hole and with each, in VASP, from a semilocal warm-up, 4 runs (160 atoms): 484 to 1,109 s each on 16 vCPUs (AMD EPYC).", "PBEsol single point without a core hole, in VASP, from a semilocal warm-up (160 atoms): 256 s on 16 vCPUs (AMD EPYC)."]}